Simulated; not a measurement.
{"formula": "MgAl2S4", "space_group": "R-3m", "property": "infrared spectrum", "method": {"name": "r²SCAN+rVV10, from the harmonic vibrations at Γ and the Born charges, with the response to a field in r²SCAN", "program": "dft", "known_error": "In our tests of r²SCAN on 200 measured infrared and Raman lines of 41 crystals, half of the frequencies were within 1.6% and nine in ten within 7%, soft ones worst, but no intensity was compared with a measurement."}, "notes": ["By symmetry, the optical modes are 3A1g + 3Eg, seen in Raman spectra alone; and 3A2u + 3Eu, seen in infrared spectra alone.", "Only a few kinds of bond are examined in naming a mode's motion, so it may also stretch others.", "The lines are at their harmonic, transverse frequencies. Stability away from Γ wasn't calculated. Intensities are areas, averaged over directions and for a mole of the formula as it's written. A relative one has the largest as 100, and is null where symmetry forbids the line. Brackets give the direction of the field that is absorbed. Only the main shares of the kinetic energy are given.", "The remaining notes are on the crystal's structure and ground state.", "The gap in r²SCAN+rVV10 is typically 20 to 30% too narrow, by our tests."], "values": {"infrared_active_lines": 6, "strongest_line_cm-1": 363, "its_intensity_km_per_mol": 1618, "total_intensity_km_per_mol": 3127, "highest_polar_longitudinal_frequency_cm-1": 596, "lines": [{"frequency_cm-1": 59, "symmetry": "Eg", "relative_intensity": null, "raman_active": true, "kinetic_energy": "S 54%, Al 46%"}, {"frequency_cm-1": 76, "symmetry": "Eu (⊥ c)", "relative_intensity": 1, "raman_active": false, "kinetic_energy": "S 61%, Al 19%, Mg 19%"}, {"frequency_cm-1": 143, "symmetry": "A1g", "relative_intensity": null, "raman_active": true, "kinetic_energy": "S 72%, Al 28%"}, {"frequency_cm-1": 176, "symmetry": "Eg", "relative_intensity": null, "raman_active": true, "kinetic_energy": "S 100%"}, {"frequency_cm-1": 259, "symmetry": "A2u (∥ c)", "relative_intensity": 5, "raman_active": false, "kinetic_energy": "S 64%, Mg 36%"}, {"frequency_cm-1": 294, "symmetry": "Eu (⊥ c)", "relative_intensity": 39, "raman_active": false, "kinetic_energy": "Mg 69%, S 31%"}, {"frequency_cm-1": 334, "symmetry": "A1g", "relative_intensity": null, "raman_active": true, "kinetic_energy": "S 86%"}, {"frequency_cm-1": 363, "symmetry": "Eu (⊥ c)", "relative_intensity": 100, "raman_active": false, "kinetic_energy": "Al 54%, S 45%", "motion": "stretches Al–S"}, {"frequency_cm-1": 364, "symmetry": "Eg", "relative_intensity": null, "raman_active": true, "kinetic_energy": "Al 54%, S 46%", "motion": "stretches Al–S"}, {"frequency_cm-1": 383, "symmetry": "A2u (∥ c)", "relative_intensity": 4, "raman_active": false, "kinetic_energy": "Mg 53%, S 37%"}, {"frequency_cm-1": 543, "symmetry": "A2u (∥ c)", "relative_intensity": 43, "raman_active": false, "kinetic_energy": "Al 63%, S 37%", "motion": "stretches Al–S"}, {"frequency_cm-1": 597, "symmetry": "A1g", "relative_intensity": null, "raman_active": true, "kinetic_energy": "Al 59%, S 41%", "motion": "stretches Al–S"}]}, "structure": {"cell": {"a": 3.685, "c": 36.643}, "sites": [["Mg", "3a", 0, 0, 0], ["Al", "6c", 0, 0, 0.2369], ["S", "6c", 0, 0, 0.1224], ["S", "6c", 0, 0, 0.2957]], "relaxed_in": "r²SCAN+rVV10", "starting_structure": "a calculated one from the Materials Project"}, "ground_state": {"method": "r²SCAN+rVV10", "program": "dft", "energy_above_hull_meV_per_atom": 38, "magnetic_order": "none"}, "notes_on_the_results": {"notes": ["The Born charges, as means over directions and each element's atoms, are 2.14 for Mg, 2.49 for Al and −1.78 for S. A line's dipole needn't follow from the mean Born charges, since their principal values run from −2.16 to −1.04 for S.", "The remaining notes are on the crystal's structure and ground state.", "The crystal lies 38 meV per atom above another structure of this formula, a measured one (COD 1536643) in space group Pnma."]}, "run_times": {"this_property": ["r²SCAN+rVV10 finite-difference Γ-point phonons with their ground state (7 atoms, 121 k-points): 17 s on 16 vCPUs (AMD EPYC).", "r²SCAN DFPT permittivity and Born charges with their ground state (7 atoms, 121 k-points, further k-points of its own for the field's response): 24 s on 4 vCPUs (AMD EPYC).", "Together these used 6.1 vCPU-minutes."]}}